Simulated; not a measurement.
{"material": "Pn-3m SiC₂N₄(111), distorted by relaxation, on monolayer MoTe₂", "what": "A dielectric film's permittivity, and the inverse capacitance of its ideal interface, calculated in r²SCAN+rVV10", "check_against_measurements": "The interface capacitance from this method failed its check against measurements, so it is only an ideal, abrupt interface's and shouldn't be taken for a real device's. On six measured capacitors it did worse than guessing, being about 60 m²/F too low for two of amorphous Al₂O₃, for which sapphire stood in, and from 7 too low to 9 too high for the others. The permittivities were far better than guessing, but also missed the bars that were set beforehand: the static one through a few crystals with soft modes, and the electronic one narrowly.", "cell": {"method": "Both lattices are from r²SCAN+rVV10 in VASP, and the channel is strained to fit the film. This is the pair's smallest fit, whose faces needn't be those that would grow. The learned potential PET-MAD, with D3's dispersion, relaxed 32 placings and chose the endings and how the two lie, on a thicker channel that was then cut to one layer. r²SCAN+rVV10 in our DFT code then relaxed the stack to 0.01 eV/Å, within any symmetry that it nearly had, and with the channel's furthest plane of atoms held where that potential left it. The DFT runs have no spin. It wasn't searched for unstable modes, and nothing tests whether the two would react.", "film": {"bulk_lattice_lengths_A": [6.639, 6.639, 6.639], "atoms": 84, "thickness_between_outer_atoms_A": 17.4, "plane_at_the_interface_before_relaxing": "1 Si and 1 N"}, "channel": {"bulk_lattice_lengths_A": [3.546, 3.546, 14.239], "atoms": 21, "thickness_between_outer_atoms_A": 3.6, "plane_at_the_interface_before_relaxing": "7 Te", "strain_in_the_plane": "+0.1% and +0.1%"}, "shortest_distance_across": "2.66 Å, from the channel's Te to the film's Si"}, "warnings": ["The film meets the channel with a bare cut of its crystal, whose atoms lack neighbours. A real, passivated face may lie further off, and each Å of vacuum adds 11.3 m²/F.", "Some of these results are doubtful; see the notes after them."], "with_frozen_ions": {"method": "r²SCAN+rVV10, with electrons and then holes drawn in by a charged sheet over the film. The ions are frozen.", "program": "our DFT code", "no_value": "The gate changed the filling of the film's own levels by more than our limit, which is 2% of the added carriers, with both electrons and holes. That says nothing of a real stack's leakage, since this functional's gaps are too narrow and the levels may belong to the film's cut faces."}, "bulk_crystal": {"method": "The dielectric response of the film's bulk crystal in r²SCAN+rVV10, along the film's normal, at 0 K and in a fixed cell", "program": "our DFT code", "known_error": "Against measurements, the electronic value was 5% too high on average (41 crystals). The static one was a median of 5% off (43), but up to 60% too high where a mode is soft, and over three times too high in rutile.", "why_null": "The crystal has an unstable mode at 0 K, and so no static permittivity.", "pressure_at_this_lattice_GPa": -0.1, "static_permittivity": null, "electronic_permittivity": 2.49}, "structure": {"about": "As relaxed above. The first 84 atoms are the film's.", "cell_in_the_plane_A": [[9.39, 0.0], [-4.695, 8.132]], "symbols": "N Si N N N C C C C N N N Si N N Si N N N C C C C N N N Si N N Si N N N C C C C N N N Si N N Si N N N C C C C N N N Si N N Si N N N C C C C N N N Si N N Si N N N C C C C N N N Si N Te Mo Te Te Mo Te Te Mo Te Te Mo Te Te Mo Te Te Mo Te Te Mo Te", "positions_A": "-1.43 5.18 28.85; 5.47 2.42 28.35; 6.96 2.06 28.96; 4.35 1.30 28.86; 4.96 3.99 28.46; -0.40 5.47 28.38; 7.96 1.40 29.07; 3.28 0.78 29.09; 5.08 5.14 28.82; 8.98 0.78 29.25; 2.25 0.22 29.37; 5.05 6.29 29.19; 5.48 7.85 28.72; 0.75 5.77 27.85; -3.80 7.91 27.01; 0.78 6.11 26.25; 2.11 5.51 25.39; -0.66 5.74 25.39; 0.95 7.87 26.01; 0.35 -0.33 25.95; 3.04 4.75 25.32; -1.69 5.13 25.53; 5.60 0.89 26.22; 3.96 3.97 25.16; 6.62 4.59 25.59; 5.57 2.13 26.54; 5.52 3.39 25.26; -0.20 -0.45 24.88; 5.90 2.47 23.90; -0.19 -0.27 23.21; -3.72 6.85 22.51; 3.00 7.45 22.57; 0.17 1.32 22.79; 6.16 2.42 22.71; -2.72 6.20 22.43; 1.94 6.89 22.48; 0.20 2.52 22.80; -1.76 5.47 22.30; 0.84 6.40 22.36; 0.29 3.73 22.83; -0.16 5.10 21.95; 6.46 2.32 21.56; 0.00 4.74 20.31; 6.41 2.10 19.89; 7.95 1.69 19.34; 5.33 0.87 19.49; 5.94 3.54 19.14; -0.18 4.92 19.13; 8.97 1.05 19.45; 4.27 0.31 19.59; 5.98 4.74 19.24; 10.02 0.48 19.56; 3.25 -0.33 19.71; 5.94 5.94 19.32; 1.76 -0.62 18.97; -0.37 5.10 17.96; 1.91 -0.43 17.29; -0.33 4.77 16.30; 0.82 3.58 15.98; -1.85 4.24 15.80; 0.07 6.18 15.47; 1.25 -0.25 16.30; 1.92 3.11 15.83; -2.75 3.44 15.69; 4.55 -0.78 15.24; 3.00 2.58 15.71; 5.72 2.66 15.59; 4.37 0.36 14.90; 4.34 2.06 14.79; 5.27 8.07 15.31; 4.26 2.47 13.19; 0.49 -0.07 13.64; -3.06 7.01 13.00; 3.63 7.63 13.16; 0.80 1.48 13.03; 4.33 3.59 12.60; -2.07 6.38 12.77; 2.63 7.04 12.87; 0.84 2.65 12.83; -1.11 5.70 12.50; 1.56 6.56 12.56; 0.95 3.84 12.60; 0.48 5.37 12.16; 4.38 4.60 11.96; -0.24 1.90 6.00; -0.93 3.80 7.80; -0.24 1.86 9.58; 6.49 4.21 6.01; 5.82 6.15 7.81; 6.47 4.21 9.62; 5.80 0.73 6.01; 5.14 2.67 7.81; 5.83 0.75 9.62; 3.80 6.52 6.00; 7.81 0.33 7.78; 3.82 6.55 9.60; 3.13 3.06 6.01; 2.51 4.97 7.82; 3.12 3.02 9.61; -2.23 7.70 6.01; 1.78 1.51 7.78; -2.25 7.73 9.59; 0.45 5.38 6.04; -0.23 7.36 7.82; 0.46 5.37 9.51"}, "notes_on_the_results": {"warnings": ["In the film's middle, bonds have changed by 0.01 Å rms and the spacing by −13.5%. So it is no longer quite the named crystal."]}, "run_times": ["structure search with the learned potential PET-MAD and D3 (126 atoms): 489 s on 16 vCPUs (AMD EPYC).", "r²SCAN+rVV10 relaxation of the stack in our DFT code (105 atoms): 956 s on 16 vCPUs (AMD EPYC).", "r²SCAN+rVV10 gating of the stack with frozen ions in our DFT code, 2 runs (105 atoms): 520 to 578 s each on 16 vCPUs (Intel Xeon).", "r²SCAN+rVV10 dielectric response of the bulk crystal in our DFT code (14 atoms): 50 s on 16 vCPUs (AMD EPYC)."]}